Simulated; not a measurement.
{"formula": "La8IrAs3Te4", "space_group": "R-3m", "property": "magnetic ground state among collinear orders", "method": {"name": "r²SCAN+rVV10", "program": "dft", "known_error": "On metals with no moment on V to Ni or in an f shell in our tests, it told rightly whether a magnet has a net moment or is an antiferromagnet in 4 of 7, gave moments to 7 of 18 that have no magnetic order, and made weak magnets' moments several times too large. Its competing phases and elements may have used any of our builds. Put on one zero, their energies agreed within 0.13 meV per atom in nine of ten, but about one magnetic run in fifty ended in another state."}, "notes": ["The moments are spins alone, and a site's is that within a sphere whose radius is about 0.4 of its atom's shortest bond.", "A label such as La2 counts that element's sites, in the structure's order.", "The values with spin–orbit coupling rest on a further run, with no atom moved and the spins started along c. All the others leave it out.", "The polarisation is averaged over about 0.1 eV."], "caution": "Some of these results are doubtful; see the notes after them.", "structure": {"cell": {"a": 8.846, "c": 22.279}, "sites": [["La", "6c", 0, 0, 0.2585], ["La", "18h", 0.1602, 0.8398, 0.0723], ["Ir", "3a", 0, 0, 0], ["As", "9e", 0.5, 0, 0], ["Te", "3b", 0, 0, 0.5], ["Te", "9d", 0.5, 0, 0.5]], "relaxed_in": "r²SCAN+rVV10", "starting_structure": "a calculated one from the Alexandria database"}, "values": {"magnetic_order": "ferromagnetic", "kind_of_order_is_decided_in_this_method": false, "net_moment_μB_per_formula_unit": 2.26, "magnetisation_T": 0.052, "site_moments_μB": {"La2": 0.11, "Ir": -0.05}, "spin_polarisation_at_fermi_level_percent": 15, "with_spin_orbit": {"net_spin_moment_μB_per_formula_unit": 1.94}, "without_it_on_the_same_k_points": {"net_spin_moment_μB_per_formula_unit": 2.27}, "list_of_orders": [{"order": "parallel spins", "energy_meV_per_magnetic_atom": 0}, {"order": "no moments", "energy_meV_per_magnetic_atom": 13.0}]}, "ground_state": {"method": "r²SCAN+rVV10", "program": "dft", "energy_above_hull_meV_per_atom": 20}, "notes_on_the_results": {"notes": ["By their coarse meshes of k-points, the list's energies can be several meV off.", "The magnetic order is undecided, since a rougher run with opposed spins, which are slight within the atomic spheres, ended near or below parallel spins and wasn't followed up. The values are for the lowest of the other states. The pairs that Te bridges at over 140° are La–Te–La at 6.54 Å (180°) and 6.77 Å (180°). DFT often gives a metal weak moments that the real one lacks, so this one's may not be real.", "No state is clearly lower than this one, of those found from eight collinear starts. The list's distances and energies, per magnetic atom, are from rougher runs with fewer k-points, on the structure relaxed from parallel spins. With the two compared states relaxed and with the full k-points, the best other state lies 11.2 meV per magnetic atom higher. Most of the moment lies outside the spheres of the atoms that count as magnetic, so these energies aren't couplings between those atoms' spins. One rougher run, whose opposed spins are slight within the atomic spheres, ended 1.8 meV per magnetic atom below parallel spins, and isn't counted among the other states. So parallel spins may lead by less or not at all. The atoms that count as magnetic here are 3/4 of the La."]}}